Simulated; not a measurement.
{"formula": "TaPd4Au4", "space_group": "I4/mmm", "property": "Mössbauer parameters", "of": {"nucleus": "197Au"}, "method": {"name": "r²SCAN", "program": "dft", "known_error": "Those of linear gold(I) were 11 to 38% too small, and those of square-planar gold(III) up to 1.9 mm/s off, most of all where the measured one is near zero."}, "notes": ["Spin–orbit coupling is left out, which can move the gradients at and beside Ta and Au. In our tests it moved some heavy elements' by next to nothing, and Bi's in Bi₂Se₃ by over half."], "values": {"sites": {"Au": {"isomer_shift_mm_per_s": null, "quadrupole_splitting_mm_per_s": 0.77, "Vzz_1e21_V_per_m2": 7.08, "asymmetry": 0.36, "Vzz_axis": "at right angles to c (along its bonds to Au and Ta)"}}}, "structure": {"cell": {"a": 8.685, "c": 3.869}, "sites": [["Ta", "2a", 0, 0, 0], ["Pd", "8h", 0.3423, 0.3423, 0], ["Au", "8i", 0.3276, 0, 0]], "relaxed_in": "r²SCAN", "starting_structure": "a calculated one, made by putting other elements into a structure from the Materials Project or the Crystallography Open Database and relaxing it with the learned potential PET-OMat"}, "ground_state": {"method": "r²SCAN", "program": "dft", "energy_above_hull_meV_per_atom": 4, "magnetic_order": "none"}, "notes_on_the_results": {"notes": ["The parameters are for atoms at rest. Velocities are for the γ ray of 77.3 keV. The splitting has the sign of eQVzz, for the ground level's tabulated quadrupole moment Q of +547 mb (Stone, IAEA, INDC(NDS)-0833, 2021).", "At Au the isomer shift comes out as +1.17 mm/s.", "By Löwdin's projections in the DFT code, Au's d orbitals hold 9.68 electrons, and dxy + dx²−y² − (dxz + dyz)/2 − dz² is +0.06, with z along the axis of Vzz. These counts move charge from anions to cations, so they compare only between sites with like neighbours, and to about 0.03 electron. A positive imbalance makes Vzz more positive, but uneven p orbitals, which aren't counted, often outweigh it.", "The isomer shift is against a source in Pt, from the density at the nucleus by a straight line that is fitted to the measured shifts of 12 sites. It misses those by nearly a fifth of their range, so the shift isn't given as a value."]}, "run_times": {"this_property": ["r²SCAN single point with electric field gradients (9 atoms, 3,000 k-points): 2.8 min on 4 vCPUs (Intel Xeon).", "r²SCAN single point with electric field gradients on a coarser k-mesh as a check (9 atoms, 1,296 k-points): 53 s on 4 vCPUs (Intel Xeon).", "r²SCAN single point (9 atoms, 648 k-points): 14 s on 4 vCPUs (AMD EPYC).", "Together these used 16 vCPU-minutes."]}}